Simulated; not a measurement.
{"formula": "Ba8AuSb5", "space_group": "I-4", "property": "band gap", "method": {"name": "HSE06, without phonons or spin–orbit coupling, but for the values that name the coupling", "program": "dft", "known_error": "In our tests on 150 semiconductors to which it gave 1 to 4 eV, HSE06 missed the measured gap by 0.3 eV on average, and was up to about 1 eV too narrow in ionic ones."}, "notes": ["HSE06's band edges were sought on its k-mesh, at points where the ground state's bands lie at or near their edges, and where its own levels pointed to a narrower gap. So a place that symmetry doesn't fix is usually taken from those bands, and is only rough.", "The change that spin–orbit coupling makes to the gap is from HSE06 made self-consistent with it.", "In our tests on 16 gaps under 4 eV, HSE06 with the coupling was 0.2 eV narrower than measured on average, and it can be 1 eV narrower in an ionic crystal.", "Coordinates of k are in the reciprocal axes of the conventional cell."], "values": {"band_gap_eV": 1.17, "gap_type": "indirect", "valence_top_at": "near k = (0.29, 0.05, 0)", "conduction_bottom_at": "zone-boundary point k = (0.5, 0, 0.5)", "least_direct_gap_eV": 1.3, "least_direct_gap_at": "near k = (0.46, 0.2, 0.48)", "band_gap_with_spin_orbit_eV": 0.91, "least_direct_gap_with_spin_orbit_eV": 1.06}, "structure": {"cell": {"a": 10.411, "c": 10.387}, "sites": [["Ba", "8g", 0.0737, 0.1814, 0.3108], ["Ba", "8g", 0.0754, 0.3285, 0.9495], ["Au", "2a", 0, 0, 0], ["Sb", "2c", 0, 0.5, 0.25], ["Sb", "8g", 0.1285, 0.2518, 0.6286]], "relaxed_in": "r²SCAN+rVV10", "starting_structure": "a calculated one from the Alexandria database"}, "ground_state": {"method": "r²SCAN+rVV10", "program": "dft", "energy_above_hull_meV_per_atom": 0, "band_gap_eV": 0.91, "band_gap_with_spin_orbit_eV": 0.65, "magnetic_order": "none"}, "run_times": {"this_property": ["HSE06 single point with band energies, 2 runs (14 atoms): 26 s (2×2×2 k-mesh, bands at 4 k-points) and 57 s (3×3×3 k-mesh, bands at 7 k-points) on 16 vCPUs (AMD EPYC).", "HSE06+SOC single point with band energies (14 atoms, 2×2×2 k-mesh, bands at 4 k-points): 2.5 min on 32 vCPUs (AMD EPYC).", "Together these used 1.7 vCPU-hours."]}}